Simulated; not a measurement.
{"formula": "K4NaNp3O12", "space_group": "I4/mmm", "property": "altermagnetism and spin splitting", "method": {"name": "r²SCAN+U (U = 1 eV on Np)", "program": "dft", "known_error": "Its classing of a given order agreed with a second analysis for all 137 antiferromagnets in our tests, and r²SCAN overstated the largest splitting by 40% in the one metal that we set against photoemission (Yang et al., arXiv:2405.12575)."}, "notes": ["These values belong to the calculated collinear order, which may well not be the real one, and another order would have others.", "The remaining notes are on the crystal's structure and ground state.", "The moments on neptunium are the spins alone, without the orbital moment, which opposes the spin and is usually as large or larger. The real moments on neptunium, and their order, may be quite different, or they may vanish.", "With spin–orbit coupling a gap in r²SCAN+U is usually too narrow, so it needn't be nearer the real one than the gap without.", "r²SCAN+U can choose the wrong magnetic order, or give one to a crystal that really has none.", "With a U, an order of the f orbitals can distort a crystal far more than it really does."], "structure": {"cell": {"a": 8.565, "c": 8.555}, "sites": [["K", "8f", 0.25, 0.25, 0.25], ["Na", "2a", 0, 0, 0], ["Np", "2b", 0, 0, 0.5], ["Np", "4c", 0, 0.5, 0], ["O", "4d", 0, 0.5, 0.25], ["O", "4e", 0, 0, 0.2816], ["O", "8i", 0.2817, 0, 0], ["O", "8j", 0.2569, 0.5, 0]], "relaxed_in": "r²SCAN+U (U = 1 eV on Np)", "starting_structure": "a calculated one from the Alexandria database"}, "values": {"is_altermagnet": true, "largest_spin_moment_within_a_sphere_μB": 0.91, "wave_type": "d", "mean_splitting_in_the_top_1_eV_of_filled_states_eV": 0.025, "mean_splitting_in_the_bottom_1_eV_of_empty_states_eV": 0.014, "largest_splitting_in_those_filled_states_eV": 0.231, "is_clearly_below_other_sorts_of_order": false, "best_other_order_less_best_altermagnet_meV_per_magnetic_atom": 0.1}, "ground_state": {"method": "r²SCAN+U", "program": "dft", "energy_above_hull_meV_per_atom": 0, "magnetic_order": "antiferromagnetic"}, "notes_on_the_results": {"notes": ["In the calculated order, spins are opposed in all of the Np2–Np2 pairs at 4.28 Å and in all at 6.06 Å. An element's sites are numbered as they come in the structure. The real crystal's pattern can be another.", "It is an altermagnet, of d-wave type. No translation or inversion takes one spin's atoms to the other's, but a fourfold rotation does. So the two spins' bands are split, with a sign that changes across two surfaces through Γ. Of the orders that were searched, the best that isn't an altermagnet lies within 0.5 meV per magnetic atom of it, which is too close to rank. That compares the best order of each sort on the structure and k-points of the search's rougher runs, and so leaves out what each gains by relaxing. An order that alternates from cell to cell is no altermagnet. For each of the 3 distinct ways to double the cell, the one that is most like this order was also run, with no atom moved from this order's own relaxed structure. The lowest of those, which alternates across the (100) planes, lies within 0.5 meV per magnetic atom of it, which is too close to rank. The energy that is given for the best other order counts the lowest of the doubled cells too.", "The splittings leave out spin–orbit coupling, and are between each band and the same band of the other spin at its k-point. A mean splitting is over a mesh of 251 k-points that is skewed to keep off the planes where symmetry allows no splitting. The largest splitting found in the top 1 eV of the filled states is 0.23 eV, between −0.66 and −0.43 eV from the valence top, at a point near k = (0.66, 0.05, 0.04). Bands are paired in order of energy, which understates a splitting where they cross. Here k is in the reciprocal axes of the conventional cell.", "Its class and wave type belong to the distorted crystal, and can be others in space group Im-3m, with which the relaxation began.", "The remaining notes are on the crystal's structure and ground state.", "The crystal's relaxation began in space group Im-3m with 20 atoms in the primitive cell, and didn't keep that symmetry."]}, "run_times": {"this_property": ["r²SCAN+U single point with band energies (20 atoms, 5×5×5 k-mesh, bands at 125 k-points, spin-polarised): 79 s on 16 vCPUs (Intel Xeon).", "r²SCAN+U single point (20 atoms, 4×4×4 k-mesh, spin-polarised): 2.1 min on 4 vCPUs (Intel Xeon).", "r²SCAN+U single point, 3 runs (40 atoms, 32 k-points, spin-polarised): 58 s to 3.9 min each on 16 vCPUs (Intel Xeon), summing to 8.1 min.", "Together these used 2.6 vCPU-hours."]}}